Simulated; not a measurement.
{"formula": "Na2BiS3", "space_group": "P-1", "property": "Bader charges", "method": {"name": "r²SCAN, with Bader's analysis of the density", "program": "our DFT code", "known_error": "In our tests on over 100 crystals, our DFT code's and VASP's mean charges of an element differed by 0.01 e in the median, and by about 0.3 e at most, in perchlorates, where our DFT code's match a calculation with all the electrons."}, "notes": ["Sites are numbered by element in the order of the structure's list, and are given only where an element's atoms differ by 0.05 e or more.", "A Bader charge is not an oxidation state: in a salt it's usually smaller, and in an alloy it also counts how the atoms share the space.", "Our own script averages the atoms' charges, and gives any maximum of the density on a bond between two like atoms of a non-metal or metalloid to those atoms.", "The values leave out spin–orbit coupling.", "The remaining notes are on the crystal's structure and ground state.", "Without spin–orbit coupling, the gap in r²SCAN of a compound of Pb, Bi or Po can be far wider than the real one, as it is in PbTe and Bi₂Te₃.", "With spin–orbit coupling a gap in r²SCAN is usually too narrow, so it needn't be nearer the real one than the gap without."], "structure": {"cell": {"a": 5.825, "b": 6.735, "c": 8.152, "alpha": 105.58, "beta": 97.51, "gamma": 105}, "sites": [["Na", "2i", 0.1127, 0.3055, 0.0831], ["Na", "2i", 0.1356, 0.3111, 0.5909], ["Bi", "2i", 0.4917, 0.9863, 0.2586], ["S", "2i", 0.0658, 0.9763, 0.7491], ["S", "2i", 0.3781, 0.7025, 0.4186], ["S", "2i", 0.4, 0.5927, 0.9541]], "relaxed_in": "r²SCAN", "starting_structure": "a calculated one from the Alexandria database"}, "values": {"mean_charges_e": {"Na": 0.86, "Bi": 1.23, "S": -0.99}, "charges_of_unlike_sites_e": {"S1": -1.19, "S2": -1.06, "S3": -0.71}, "mean_basin_volumes_Å3": {"Na": 9.9, "Bi": 25.8, "S": 33.2}}, "ground_state": {"method": "r²SCAN", "program": "our DFT code", "energy_above_hull_meV_per_atom": 63, "magnetic_order": "none"}, "run_times": {"this_property": ["Our DFT code, r²SCAN single point with Bader charges (12 atoms, 140 k-points): 5 s on 16 vCPUs (AMD EPYC)."]}}